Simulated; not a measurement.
{"material": "amorphous SiO₂/largely crystalline HfO₂ with an oxide layer of Ta, at 10.9×10¹⁴ cations/cm²", "family": "thinner and thicker dipole layers between amorphous silica and largely crystalline hafnia", "design": {"dopant": "Ta", "codopant": null, "share": 50, "cations": 12}, "added_cations_1e14_per_cm2": {"Ta": 10.88}, "method": "Learned potentials made this structure. NEP89 quenched the two films, and PET-MAD relaxed them, and then, with every mass set to 25 u, melted the middle of the stack at 5000 K, held it at 3200 K for 4.5 ps, cooled it to 1400 K in 9 ps and then to 100 K, and relaxed it. r²SCAN at 500 eV (PAW, Γ point, dipole correction) then relaxed it for up to 12 steps, towards 0.12 eV/Å. Atoms tagged 0 stayed where the potentials put them, and those tagged 2 moved as one body. The undoped stacks' and crystalline oxides' values were calculated beforehand in the DFT code, with the same PAW files. A threshold shift is the vacuum step of a blank, which is the same stack with a layer of HfO₂, less this stack's. The blank's layer has as many cations as this one. What HSE06 adds to the blank is taken from a blank with eight. No cell was tested for whether bonds still join the silica to the hafnia.", "check_against_measurements": "At this dose the method failed its check. With La, Al and Y, mean shifts from the blank were 0.37 V off, where predicting no shift gives 0.29, though the three came out in the measured order. From the stack with no layer, which wasn't the check's zero, they were 0.20 V off. The measured values were interpolated or scaled from other doses, and the other elements and quantities are unchecked at this one. Measured with Ta alone, in other stacks: about +0.1 V from a cap of unknown dose (Sato et al., VLSI Symposium 2008).", "limits": "There is no silicon channel, gate metal or fixed charge, and the layer was put at the interface by hand. The potentials have no explicit long-range electrostatics. PET-MAD's energies favour large dipoles more than r²SCAN's do, so it probably exaggerates differences between layers. The slab's free faces can set its gap. The melt's height is fixed by an assumed volume for each oxide, which the added thickness mostly repeats.", "note": "This is one small glass. Its step scatters from glass to glass by 0.6 to 1.2 V, depending on the layer, so only the mean of many is a prediction. A state's shares are as the DFT code divides it among the atoms, and another division would give other shares.", "zero_of_the_shifts": "The blank only adds HfO₂ to HfO₂, which should shift nothing, yet its vacuum step lies 0.41 ± 0.05 V from that of the stack with no layer, for an unknown cause. So the zero of these shifts is unsure by about that much, and those from the blank were mostly more negative than the measured ones. This layer's mean shift is negative from the blank and positive from the stack with no layer, so the calculation doesn't show which way it moves a threshold.", "threshold_shift_of_all_cells_V": {"mean": -0.365, "standard_error": 0.061, "cells": 128, "mean_from_the_stack_with_no_layer": 0.045}, "r2SCAN": {"vacuum_step_hafnia_less_silica_eV": -1.016, "slab_gap_eV": 3.909, "highest_filled_state_shares": {"O": 0.95, "Si": 0.0, "Hf": 0.04, "Ta": 0.0}, "lowest_empty_state_shares": {"O": 0.33, "Si": 0.0, "Hf": 0.03, "Ta": 0.63}, "threshold_shift_V": -0.393, "largest_force_left_eV_per_angstrom": 0.113, "dopants": {"Ta": {"effective_coordination_number": 5.06, "oxygen_bond_angstrom": 1.938, "share_of_its_oxygens_on_Si": 0.23, "share_of_its_oxygens_on_Hf": 0.37}}, "Si_O_Si_bridges": 43, "oxygens_on_one_Si": 10, "O_O_bonds": 0}, "structure_from_the_learned_potentials": {"cell_angstrom": [10.5, 10.5, 31.0], "elements": "O O Si O O O O O O O Si O O O Si Si O O Si Si O O Si Si O O Si O Si Si O Si Si Si Si Si O Si Si O Si O Si O O O O O Si O O O O O O Si O O O O O O O Si O O Si O O O O O Hf O O Hf O O O O O Hf Hf Hf O Hf O O O O Hf O O O Hf O O Hf Hf O O O O O O O Hf O O O Hf Hf Hf O O O O O O O O Hf O O O Hf Hf Hf O Hf O Hf O O Hf O O O O Hf Hf Hf O O O O O O Ta O O O O O Ta O O O O O O O O Ta O O O O Ta Ta O O O Ta O O Ta O Ta O Ta O Ta O Ta Ta", "tags": "010111010010110100001001011111000111000000000101000011110111110111111000211212212211112222212211112211211212211121122121221121121222211211221221111111111111111111111111111111111111111111", "positions_angstrom": [[8.918, 8.432, 8.202], [2.744, 8.981, 14.266], [9.775, 1.052, 6.968], [6.841, 9.233, 9.684], [9.167, 8.703, 10.831], [4.182, 10.006, 9.485], [4.837, 8.443, 7.8], [7.125, 6.625, 13.133], [6.283, 1.078, 8.416], [0.777, 1.049, 6.381], [6.713, 7.596, 14.362], [5.702, 6.305, 5.372], [0.708, 10.315, 10.592], [2.556, 6.139, 11.046], [7.134, 6.383, 6.244], [10.187, 9.617, 11.651], [3.78, 4.45, 5.117], [2.109, 9.531, 5.256], [1.842, 8.138, 6.098], [5.511, 2.351, 7.77], [4.816, 10.074, 13.054], [2.535, 3.349, 7.07], [4.111, 5.93, 5.767], [8.747, 5.195, 10.045], [6.579, 3.515, 7.547], [0.456, 8.847, 12.837], [0.544, 1.222, 9.775], [1.342, 4.179, 12.062], [4.13, 8.692, 13.456], [8.195, 8.27, 9.624], [4.159, 5.885, 7.391], [8.142, 3.76, 7.27], [2.794, 3.078, 8.64], [0.68, 2.743, 12.397], [1.418, 5.028, 10.701], [6.73, 5.17, 12.466], [8.94, 2.442, 6.669], [2.239, 0.499, 5.954], [9.228, 8.556, 6.611], [8.087, 7.658, 5.842], [5.133, 6.892, 8.234], [8.111, 5.044, 6.244], [3.501, 2.99, 5.806], [4.367, 2.756, 8.839], [4.866, 2.257, 6.296], [0.079, 2.247, 10.956], [2.849, 6.98, 5.449], [4.818, 6.738, 9.792], [3.508, 9.333, 8.129], [3.264, 0.193, 7.235], [6.653, 6.576, 7.786], [2.259, 8.384, 7.666], [8.071, 6.664, 9.842], [10.017, 2.91, 13.51], [1.848, 1.866, 13.106], [5.416, 0.982, 12.566], [0.204, 7.961, 6.154], [2.125, 4.281, 9.451], [5.759, 0.865, 10.99], [5.126, 7.906, 14.454], [4.043, 7.809, 12.117], [9.209, 0.205, 12.429], [8.663, 4.085, 8.78], [5.774, 0.001, 9.612], [10.365, 5.425, 10.334], [7.836, 4.696, 11.335], [4.141, 6.458, 11.239], [1.935, 1.757, 9.143], [6.757, 4.078, 13.669], [9.102, 10.183, 6.359], [2.8, 1.732, 5.023], [9.939, 0.973, 8.588], [10.394, 7.955, 25.55], [5.166, 10.376, 22.279], [8.518, 10.276, 22.338], [6.894, 2.707, 25.552], [2.472, 4.352, 14.752], [1.647, 4.0, 25.924], [3.394, 1.232, 24.163], [5.071, 7.841, 21.804], [10.392, 9.206, 23.966], [3.394, 2.706, 25.55], [5.283, 1.074, 20.414], [10.22, 8.582, 21.933], [0.042, 2.268, 20.509], [8.523, 6.42, 20.395], [8.644, 1.561, 25.977], [3.394, 6.482, 24.164], [6.895, 6.482, 24.164], [8.642, 9.25, 25.924], [8.644, 5.369, 24.452], [8.398, 7.705, 22.132], [10.395, 6.484, 24.161], [1.643, 1.559, 25.975], [10.269, 4.096, 21.723], [7.208, 2.521, 19.86], [10.481, 10.384, 20.953], [7.777, 3.986, 18.488], [3.394, 7.956, 25.551], [5.144, 1.56, 25.976], [1.948, 10.498, 22.319], [0.734, 6.988, 14.841], [10.394, 1.233, 24.164], [7.012, 3.676, 16.641], [3.621, 9.354, 17.221], [5.145, 6.81, 25.976], [5.169, 6.52, 20.222], [6.893, 9.205, 23.968], [10.393, 3.957, 23.97], [2.568, 2.299, 21.256], [6.845, 8.993, 21.815], [8.746, 1.071, 20.72], [6.895, 7.954, 25.551], [3.361, 7.766, 19.771], [1.703, 1.828, 18.694], [5.14, 4.0, 25.925], [8.641, 4.002, 25.926], [5.238, 5.092, 22.348], [6.894, 1.232, 24.164], [5.194, 2.633, 21.641], [8.646, 6.809, 25.977], [5.144, 0.119, 24.451], [6.914, 7.756, 20.001], [1.711, 4.954, 22.382], [3.394, 3.956, 23.966], [3.501, 3.915, 21.89], [6.914, 3.771, 21.81], [1.643, 0.12, 24.449], [7.033, 6.95, 15.802], [5.144, 5.37, 24.452], [5.143, 9.25, 25.925], [8.643, 0.121, 24.451], [6.894, 3.955, 23.968], [0.878, 8.936, 16.762], [3.423, 9.107, 21.825], [1.642, 9.25, 25.922], [1.052, 6.991, 18.78], [8.496, 5.122, 22.249], [3.394, 9.204, 23.967], [10.394, 2.706, 25.552], [1.802, 6.353, 20.497], [1.643, 5.37, 24.452], [1.643, 6.809, 25.976], [8.618, 2.61, 22.065], [9.515, 8.3, 19.907], [7.473, 9.043, 14.177], [6.167, 9.314, 17.387], [1.48, 4.424, 17.459], [10.02, 9.314, 18.38], [2.669, 6.803, 16.68], [3.514, 0.006, 20.298], [6.839, 1.311, 13.312], [9.271, 0.447, 18.703], [8.085, 6.048, 18.297], [2.409, 8.192, 18.028], [5.384, 6.667, 18.218], [4.422, 2.116, 13.159], [6.934, 10.475, 20.384], [4.638, 3.269, 15.439], [1.719, 7.926, 21.865], [9.942, 10.099, 14.921], [6.125, 0.976, 15.702], [1.162, 2.227, 15.629], [6.391, 2.837, 15.1], [10.225, 4.791, 15.547], [3.586, 5.24, 20.363], [3.496, 0.949, 15.667], [1.224, 4.404, 20.105], [6.942, 7.548, 17.59], [10.014, 2.95, 15.445], [8.701, 8.476, 17.383], [9.302, 4.397, 19.816], [10.384, 6.341, 21.246], [1.648, 0.823, 20.46], [8.416, 1.834, 15.233], [1.44, 9.659, 19.069], [3.052, 2.378, 14.583], [6.733, 5.072, 20.199], [8.347, 0.204, 14.086], [4.966, 1.32, 18.414], [1.552, 5.48, 15.864], [5.178, 5.378, 11.916], [0.593, 3.315, 18.72], [9.51, 3.098, 17.547], [4.923, 0.217, 16.948], [0.92, 8.801, 14.732]]}, "structure_after_r2SCAN": {"cell_angstrom": [10.5, 10.5, 31.0], "elements": "O O Si O O O O O O O Si O O O Si Si O O Si Si O O Si Si O O Si O Si Si O Si Si Si Si Si O Si Si O Si O Si O O O O O Si O O O O O O Si O O O O O O O Si O O Si O O O O O Hf O O Hf O O O O O Hf Hf Hf O Hf O O O O Hf O O O Hf O O Hf Hf O O O O O O O Hf O O O Hf Hf Hf O O O O O O O O Hf O O O Hf Hf Hf O Hf O Hf O O Hf O O O O Hf Hf Hf O O O O O O Ta O O O O O Ta O O O O O O O O Ta O O O O Ta Ta O O O Ta O O Ta O Ta O Ta O Ta O Ta Ta", "tags": "010111010010110100001001011111000111000000000101000011110111110111111000211212212211112222212211112211211212211121122121221121121222211211221221111111111111111111111111111111111111111111", "positions_angstrom": [[8.918, 8.432, 8.202], [2.889, 8.951, 14.122], [9.775, 1.052, 6.968], [6.833, 9.18, 9.65], [9.169, 8.687, 10.808], [4.188, 10.004, 9.484], [4.837, 8.443, 7.8], [7.132, 6.533, 13.0], [6.283, 1.078, 8.416], [0.777, 1.049, 6.381], [6.834, 7.477, 14.273], [5.702, 6.305, 5.372], [0.754, 10.249, 10.511], [2.572, 6.159, 11.022], [7.134, 6.383, 6.244], [10.259, 9.546, 11.592], [3.78, 4.45, 5.117], [2.109, 9.531, 5.256], [1.842, 8.138, 6.098], [5.511, 2.351, 7.77], [5.049, 9.982, 12.974], [2.535, 3.349, 7.07], [4.111, 5.93, 5.767], [8.766, 5.169, 10.042], [6.579, 3.515, 7.547], [0.566, 8.698, 12.697], [0.581, 1.18, 9.74], [1.467, 4.135, 12.012], [4.309, 8.636, 13.4], [8.194, 8.24, 9.615], [4.159, 5.885, 7.391], [8.142, 3.76, 7.27], [2.794, 3.078, 8.64], [0.878, 2.667, 12.32], [1.448, 5.03, 10.684], [6.726, 5.072, 12.389], [8.94, 2.442, 6.669], [2.239, 0.499, 5.954], [9.228, 8.556, 6.611], [8.087, 7.658, 5.842], [5.133, 6.892, 8.234], [8.111, 5.044, 6.244], [3.501, 2.99, 5.806], [4.367, 2.756, 8.839], [4.866, 2.257, 6.296], [0.167, 2.198, 10.929], [2.849, 6.98, 5.449], [4.851, 6.696, 9.782], [3.508, 9.333, 8.129], [3.264, 0.193, 7.235], [6.653, 6.576, 7.786], [2.259, 8.384, 7.666], [8.092, 6.636, 9.84], [10.228, 2.812, 13.437], [2.076, 1.783, 12.963], [5.631, 0.902, 12.504], [0.204, 7.961, 6.154], [2.134, 4.303, 9.414], [5.87, 0.845, 10.924], [5.264, 7.854, 14.443], [4.185, 7.734, 12.088], [9.362, 0.134, 12.441], [8.663, 4.085, 8.78], [5.794, -0.033, 9.572], [10.381, 5.397, 10.351], [7.834, 4.609, 11.274], [4.174, 6.389, 11.215], [1.958, 1.74, 9.108], [6.795, 3.995, 13.601], [9.102, 10.183, 6.359], [2.8, 1.732, 5.023], [9.939, 0.973, 8.588], [10.829, 7.641, 25.302], [5.58, 10.083, 22.037], [8.947, 9.976, 22.091], [7.329, 2.393, 25.304], [2.779, 4.169, 14.597], [2.082, 3.686, 25.676], [3.829, 0.918, 23.915], [5.496, 7.558, 21.582], [10.828, 8.892, 23.718], [3.829, 2.392, 25.302], [5.678, 0.802, 20.221], [10.652, 8.294, 21.69], [0.484, 1.984, 20.321], [8.968, 6.138, 20.159], [9.079, 1.247, 25.729], [3.829, 6.169, 23.917], [7.33, 6.168, 23.916], [9.078, 8.936, 25.676], [9.08, 5.056, 24.204], [8.823, 7.418, 21.888], [10.83, 6.17, 23.913], [2.078, 1.245, 25.727], [10.694, 3.807, 21.496], [7.603, 2.262, 19.677], [10.897, 10.106, 20.712], [8.132, 3.743, 18.294], [3.829, 7.642, 25.304], [5.579, 1.246, 25.728], [2.372, 10.21, 22.066], [1.034, 6.786, 14.628], [10.829, 0.919, 23.916], [7.292, 3.482, 16.481], [3.981, 9.09, 17.002], [5.58, 6.496, 25.728], [5.581, 6.198, 20.05], [7.328, 8.891, 23.72], [10.828, 3.643, 23.722], [3.089, 1.984, 20.913], [7.272, 8.709, 21.57], [9.158, 0.796, 20.502], [7.33, 7.641, 25.303], [3.767, 7.468, 19.555], [2.057, 1.527, 18.44], [5.575, 3.687, 25.677], [9.076, 3.688, 25.678], [5.663, 4.815, 22.083], [7.329, 0.919, 23.917], [5.64, 2.336, 21.479], [9.082, 6.495, 25.729], [5.579, -0.194, 24.204], [7.33, 7.488, 19.761], [2.147, 4.641, 22.136], [3.829, 3.642, 23.719], [3.936, 3.598, 21.648], [7.354, 3.477, 21.583], [2.078, -0.194, 24.201], [7.268, 6.784, 15.654], [5.579, 5.056, 24.204], [5.578, 8.936, 25.677], [9.078, -0.193, 24.204], [7.329, 3.641, 23.721], [1.203, 8.689, 16.588], [3.841, 8.805, 21.585], [2.077, 8.936, 25.675], [1.457, 6.692, 18.557], [8.926, 4.832, 22.014], [3.829, 8.89, 23.719], [10.829, 2.392, 25.304], [2.222, 6.047, 20.265], [2.078, 5.056, 24.204], [2.078, 6.496, 25.729], [9.05, 2.317, 21.849], [9.941, 8.019, 19.681], [7.629, 8.886, 14.043], [6.498, 9.08, 17.265], [1.807, 4.173, 17.259], [10.383, 9.07, 18.159], [3.012, 6.585, 16.451], [3.943, -0.327, 20.044], [7.064, 1.268, 13.2], [9.666, 0.219, 18.482], [8.49, 5.789, 18.078], [2.802, 7.928, 17.845], [5.763, 6.358, 18.047], [4.646, 2.027, 13.112], [7.338, 10.212, 20.158], [4.861, 3.001, 15.482], [2.141, 7.628, 21.63], [10.082, 9.873, 14.871], [6.486, 0.697, 15.506], [1.417, 2.0, 15.498], [6.587, 2.662, 14.962], [10.485, 4.636, 15.459], [4.003, 4.932, 20.128], [3.796, 0.714, 15.524], [1.638, 4.11, 19.873], [7.287, 7.316, 17.473], [10.277, 2.793, 15.342], [9.044, 8.242, 17.2], [9.712, 4.107, 19.598], [10.812, 6.05, 21.017], [2.074, 0.513, 20.187], [8.666, 1.72, 15.139], [1.836, 9.379, 18.859], [3.266, 2.18, 14.518], [7.16, 4.8, 19.984], [8.487, 0.059, 14.093], [5.328, 1.094, 18.225], [1.842, 5.29, 15.7], [5.167, 5.246, 11.856], [0.959, 3.027, 18.514], [9.834, 2.843, 17.388], [5.259, -0.02, 16.773], [1.094, 8.613, 14.569]]}, "run_times": ["melt and quench of 2 cells with the learned potential PET-MAD, 64 runs (186 atoms): 2,757 to 5,511 s each on 4 vCPUs (AMD EPYC, Intel Xeon).", "r²SCAN relaxation, 128 runs (186 atoms): 140 to 1,916 s each on 16 vCPUs (AMD EPYC, Intel Xeon).", "HSE06 single point, 4 runs (186 atoms): 699 to 1,373 s each on 16 vCPUs (AMD EPYC, Intel Xeon)."]}